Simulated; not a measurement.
{"formula": "C5H4N2O5Pb", "space_group": "P2_1/c", "property": "Bader charges", "method": {"name": "r²SCAN+rVV10, with Bader's analysis of the density", "program": "our DFT code", "known_error": "In our tests on over 100 crystals, our DFT code's and VASP's mean charges of an element differed by 0.01 e in the median, and by about 0.3 e at most, in perchlorates, where our DFT code's match a calculation with all the electrons."}, "notes": ["Sites are numbered by element in the order of the structure's list, and are given only where an element's atoms differ by 0.05 e or more.", "A Bader charge is not an oxidation state: in a salt it's usually smaller, and in an alloy it also counts how the atoms share the space.", "Our own script averages the atoms' charges, and gives any maximum of the density on a bond between two like atoms of a non-metal or metalloid to those atoms.", "The values leave out spin–orbit coupling.", "The remaining notes are on the crystal's structure and ground state.", "Another structure of this formula may hold other molecules, as an isomer does, and then isn't a form of the same compound.", "The gap in r²SCAN+rVV10 is typically 20 to 30% too narrow, by our tests."], "values": {"mean_charges_e": {"Pb": 1.53, "C": 1.11, "O": -1.27, "N": -1.32, "H": 0.48}, "charges_of_unlike_sites_e": {"C1": 0.58, "C2": 1.66, "C3": 1.91, "C4": -0.02, "C5": 1.39, "H1": 0.12, "H2": 0.65, "H3": 0.64, "H4": 0.52}, "mean_basin_volumes_Å3": {"Pb": 22.3, "C": 6.2, "O": 15.6, "N": 13.4, "H": 2.9}}, "structure": {"cell": {"a": 6.99, "b": 16.444, "c": 6.324, "beta": 111.05}, "sites": [["Pb", "4e", 0.2238, 0.0694, 0.4686], ["C", "4e", 0.0791, 0.7486, 0.7792], ["C", "4e", 0.2373, 0.6126, 0.8464], ["C", "4e", 0.2535, 0.6299, 0.3346], ["C", "4e", 0.2556, 0.7013, 0.8458], ["C", "4e", 0.449, 0.7424, 0.9114], ["O", "4e", 0.0601, 0.5808, 0.7923], ["O", "4e", 0.2447, 0.0717, 0.0917], ["O", "4e", 0.2595, 0.5542, 0.3297], ["O", "4e", 0.3754, 0.2127, 0.526], ["O", "4e", 0.3946, 0.5674, 0.9037], ["N", "4e", 0.0723, 0.6707, 0.2719], ["N", "4e", 0.4324, 0.6738, 0.4019], ["H", "4e", 0.0693, 0.2188, 0.7739], ["H", "4e", 0.1151, 0.0824, 0.9623], ["H", "4e", 0.2867, 0.019, 0.0495], ["H", "4e", 0.4357, 0.1409, 0.072]], "relaxed_in": "r²SCAN+rVV10", "starting_structure": "a measured one from the Crystallography Open Database"}, "ground_state": {"method": "r²SCAN+rVV10", "program": "our DFT code", "energy_above_hull_meV_per_atom": 95, "magnetic_order": "none"}, "notes_on_the_results": {"notes": ["The remaining notes are on the crystal's structure and ground state.", "Another structure of this formula, a measured one (COD 2015677) in space group P2_1/c too but with its atoms arranged differently, lies 26 meV per atom above the crystal."]}, "run_times": {"this_property": ["Our DFT code, r²SCAN+rVV10 single point with Bader charges (68 atoms, 60 k-points): 56 s on 16 vCPUs (AMD EPYC)."]}}